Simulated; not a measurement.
{"formula": "K5Tl3O", "space_group": "Cmcm", "property": "effective masses", "method": {"name": "r²SCAN without spin–orbit coupling or phonons, as the bare bands' conductivity masses, averaged over each edge's carriers at 300 K", "program": "The DFT code and BoltzTraP2 26.3.1"}, "notes": ["A carrier's mass is the harmonic mean over directions.", "The distance to the next band is the least at one k-point, among the states within 0.1 eV of the edge.", "Spin–orbit coupling on its heavy atoms can change the masses markedly.", "Coordinates of k are in the reciprocal axes of the conventional cell.", "The remaining notes are on the crystal's structure and ground state.", "The ground state's band edges weren't searched for again with spin–orbit coupling, so its gap with that may be too wide. The ground state's two gaps alone don't show whether spin–orbit coupling has inverted the bands."], "caution": "Some of these results are doubtful; see the notes after them.", "values": {"electron_mass_mₑ": 0.57, "electron_masses_by_direction_mₑ": {"along c": 0.4, "along b": 0.62, "along a": 0.87}, "electron_density_of_states_mass_mₑ": 0.82, "effective_density_of_conduction_states_at_300_K_per_cm3": 1.8e+19, "conduction_bottom_at": "near k = (0.4, 1, 0)", "distance_to_the_next_conduction_band_eV": 0.26, "hole_mass_mₑ": 0.7, "hole_masses_by_direction_mₑ": {"along c": 0.25, "along b": 3.9, "along a": 21}, "hole_density_of_states_mass_mₑ": 3.5, "effective_density_of_valence_states_at_300_K_per_cm3": 1.7e+20, "valence_top_at": "zone-boundary point k = (0, 0, 0.5)", "distance_to_the_next_valence_band_eV": 0.0}, "structure": {"cell": {"a": 8.339, "b": 32.908, "c": 8.823}, "sites": [["K", "8f", 0, 0.0499, 0.0344], ["K", "8f", 0, 0.1803, 0.0337], ["K", "8g", 0.2004, 0.4933, 0.25], ["K", "8g", 0.2222, 0.7669, 0.25], ["K", "8g", 0.2542, 0.8714, 0.25], ["Tl", "8f", 0, 0.3157, 0.5579], ["Tl", "8f", 0, 0.4231, 0.539], ["Tl", "8g", 0.2131, 0.6258, 0.25], ["O", "4c", 0, 0.8241, 0.25], ["O", "4c", 0, 0.9895, 0.25]], "relaxed_in": "r²SCAN", "starting_structure": "a measured one from the Crystallography Open Database"}, "ground_state": {"method": "r²SCAN", "program": "dft", "energy_above_hull_meV_per_atom": 0, "magnetic_order": "none"}, "notes_on_the_results": {"notes": ["Two bands meet at the valence top, to within 5 meV.", "Spin–orbit coupling may invert these bands, which would make these masses false.", "The gap of these bands, 0.20 eV, is well under HSE06's with spin–orbit coupling, 0.42, so a light band's mass is probably too light.", "The remaining notes are on the crystal's structure and ground state.", "In r²SCAN, a gap as narrow as this crystal's is often half the real one, or less."], "on_the_method": {"known_error": "These bands' gap is far from HSE06's, which our tests don't cover, and a light band's mass can then be off by a factor of two or more."}}, "run_times": {"this_property": ["r²SCAN single point with band energies, 7 runs (36 atoms, 20 k-points): from 13 s (bands at 2 k-points) to 2.9 min (bands at 320 k-points) on 16 vCPUs (AMD EPYC), summing to 10 min.", "BoltzTraP2, band interpolation and Boltzmann transport (36 atoms, 8 bands, 573 irreducible k-points): 6 s on 4 vCPUs (Intel Xeon).", "Together these used 2.7 vCPU-hours."]}}